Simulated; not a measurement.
{"formula": "Sr3Ce2HfAs6", "space_group": "C2/m", "property": "effective masses", "method": {"name": "r²SCAN+rVV10 without spin–orbit coupling or phonons, as the bare bands' conductivity masses, averaged over each edge's carriers at 300 K", "program": "The DFT code and BoltzTraP2 26.3.1"}, "notes": ["A carrier's mass is the harmonic mean over directions.", "The distance to the next band is the least at one k-point, among the states within 0.1 eV of the edge.", "A density-of-states mass gives the effective density of states at 300 K, and can lie under the conductivity mass where a band isn't parabolic.", "Coordinates of k are in the reciprocal axes of the conventional cell.", "The remaining notes are on the crystal's structure and ground state.", "r²SCAN leaves the 4f electron of trivalent Ce at the Fermi level, which can make an insulator a metal. A partly filled 4f shell has several states in r²SCAN, and a calculation can end in one that is up to 0.1 eV per atom above the lowest."], "caution": "Some of these results are doubtful; see the notes after them.", "structure": {"cell": {"a": 7.278, "b": 12.61, "c": 7.464, "beta": 109.02}, "sites": [["Sr", "2a", 0, 0, 0], ["Sr", "4g", 0, 0.331, 0], ["Ce", "4h", 0, 0.1663, 0.5], ["Hf", "2d", 0, 0.5, 0.5], ["As", "4i", 0.2535, 0, 0.7174], ["As", "8j", 0.2319, 0.3402, 0.7166]], "relaxed_in": "r²SCAN+rVV10", "starting_structure": "a calculated one from the Alexandria database"}, "values": {"electron_mass_mₑ": 28, "electron_masses_by_direction_mₑ": {"at 9° from the normal to the ab plane": 22, "at 9° from a": 31, "along b": 34}, "electron_density_of_states_mass_mₑ": 15, "effective_density_of_conduction_states_at_300_K_per_cm3": 1.4e+21, "conduction_bottom_at": "near k = (0.68, 0, −0.36)", "distance_to_the_next_conduction_band_eV": 0.0, "hole_mass_mₑ": 0.91, "hole_masses_by_direction_mₑ": {"along b": 0.79, "along a": 0.79, "normal to the ab plane": 1.3}, "hole_density_of_states_mass_mₑ": 1.5, "effective_density_of_valence_states_at_300_K_per_cm3": 4.8e+19, "valence_top_at": "Γ", "distance_to_the_next_valence_band_eV": 0.0}, "ground_state": {"method": "r²SCAN+rVV10", "program": "dft", "energy_above_hull_meV_per_atom": 9, "magnetic_order": "none"}, "notes_on_the_results": {"notes": ["Two bands meet at the valence top, to within 5 meV.", "HSE06 puts the conduction bottom at zone-boundary point k = (0, 1, 0), so the electrons' masses may differ from these.", "The conduction band may be cerium's 4f, which r²SCAN misplaces.", "The remaining notes are on the crystal's structure and ground state.", "At its size, the gap in r²SCAN+rVV10 is typically 20 to 40% too narrow, by our tests, and can be under half the real one.", "Its Ce comes out tetravalent, with no moment, which is doubtful in a compound without N, O, F or Cl: in our tests Ce was trivalent in all 30 such compounds that had a gap and a measured structure, though most of their formulas ask for that. So the real crystal, if it exists, may have moments on Ce, and then a narrower gap or none, whatever the method's usual error."], "on_the_method": {"known_error": "We have no test on bands as narrow as its electrons', whose masses depend strongly on the functional, and whose real carriers often hop as small polarons."}}, "run_times": {"this_property": ["r²SCAN+rVV10 single point with band energies, 6 runs (12 atoms, 80 k-points): from 16 s (bands at 55 k-points) to 48 s (bands at 320 k-points) on 16 vCPUs (Intel Xeon), summing to 2.7 min.", "r²SCAN+rVV10 single point with band energies (12 atoms, 80 k-points, bands at 1 k-point): 37 s on 4 vCPUs (Intel Xeon).", "BoltzTraP2, band interpolation and Boltzmann transport (12 atoms, 17 bands, 682 irreducible k-points): 36 s on 4 vCPUs (AMD EPYC).", "Together these used 48 vCPU-minutes."]}}